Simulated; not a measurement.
{"formula": "Ba3ZnGa2", "space_group": "Cmmm", "property": "electric field gradients and quadrupole couplings", "method": {"name": "r²SCAN", "program": "dft", "known_error": "In our tests on 74 crystals, 83 quadrupole couplings of various elements lay typically 10% from the measured ones, and within 25% four times in five, though small ones can be far off."}, "notes": ["The gradients are for atoms at rest. Vzz is the tensor's principal value of largest size. A coupling is the size of eQVzz/h, for the isotope's tabulated quadrupole moment Q (Stone, IAEA, INDC(NDS)-0833, 2021). A site's number counts its element's sites in the structure's order."], "caution": "Some of these results are doubtful; see the notes after them.", "values": {"sites": {"Ba1": {"Vzz_1e21_V_per_m2": 3.22, "asymmetry": 0.31, "isotope": "137Ba", "quadrupole_coupling_size_MHz": 18.4, "highest_NQR_line_MHz": 9.34}, "Ba2": {"Vzz_1e21_V_per_m2": -1.65, "asymmetry": 0.85, "isotope": "137Ba", "quadrupole_coupling_size_MHz": 9.43, "highest_NQR_line_MHz": 5.26}, "Zn": {"Vzz_1e21_V_per_m2": 0.86, "asymmetry": 0.19, "isotope": "67Zn", "quadrupole_coupling_size_MHz": 2.54, "highest_NQR_line_MHz": 0.756}, "Ga": {"Vzz_1e21_V_per_m2": 0.7, "asymmetry": 0.52, "Vzz_axis": "along c", "isotope": "69Ga", "quadrupole_coupling_size_MHz": 2.9, "highest_NQR_line_MHz": 1.51}}}, "structure": {"cell": {"a": 5.756, "b": 17.287, "c": 4.085}, "sites": [["Ba", "2a", 0, 0, 0], ["Ba", "4i", 0, 0.3333, 0], ["Zn", "2c", 0.5, 0, 0.5], ["Ga", "4j", 0, 0.1684, 0.5]], "relaxed_in": "r²SCAN", "starting_structure": "a guess, made by putting other elements into a known structure and scaling its cell"}, "ground_state": {"method": "r²SCAN", "program": "dft", "energy_above_hull_meV_per_atom": 103, "magnetic_order": "none"}, "notes_on_the_results": {"notes": ["At Ga, a coarser mesh of k-points changes the gradient by 7%.", "By Löwdin's projections, Ga's p orbital along the axis of Vzz holds 0.64 electrons, and the two across it 0.69 each on average. These counts move charge from anions to cations, so they compare only between sites with like neighbours, and to about 0.03 electron. In our tests an imbalance of under 0.2 electron followed the gradient poorly.", "At Ba1, Ba2 and Zn, a coarser mesh of k-points may change the gradient by up to a quarter, or by 0.04 × 10²¹ V/m² where it is small.", "Where the asymmetry is near 1, Vzz's sign and axis say little."]}, "run_times": {"this_property": ["r²SCAN single point with electric field gradients, 2 runs (6 atoms): 10 s (936 k-points) and 15 s (1,920 k-points) on 16 vCPUs (AMD EPYC).", "r²SCAN single point (6 atoms, 432 k-points): 22 s on 4 vCPUs (AMD EPYC).", "Together these used 8.1 vCPU-minutes."]}}